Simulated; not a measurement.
{"material": "Ni₄B₃ on SiGe(001)", "family": "metallic compounds on silicon and germanium", "design": {"semiconductor": "SiGe", "face": "(001)", "contact": "Ni4B3"}, "name": "Ni₄B₃ on SiGe(001)", "semiconductor": "SiGe", "semiconductor_face": "(001)", "contact": "Ni4B3", "contact_structure": "relaxed from COD 1510942", "contact_space_group": "C2/c", "spin": "none, so any magnetic order is left out", "terminating_element": null, "segregated_element": null, "method": "Periodic cells of alternating semiconductor and contact, each with two interfaces and its own orientation of the contact, which takes the strain. The learned potential PET-MAD chose each cell's endings and arrangement. Our DFT code then relaxed all but the semiconductor's middle in r²SCAN (PAW, 480 eV). A barrier joins r²SCAN's Fermi level to the bulk's HSE06 band edges through the electrostatic potential in that middle, with spin–orbit coupling in the valence edge. It and the interface energy are means of the cell's two interfaces. The interface energy is against the bulk semiconductor and the strained contact, whose strain energy is the learned potential's, at the chemical potentials given, which are in the middle of any range that is left free, and against the pure element for any added atoms. That with no reservoir has each cell at the potentials that favour it least, of those that the two crystals allow. A relaxation has settled once its forces are under 0.12 eV/Å and the next step promises under 0.03 eV, or once they are under 0.35 eV/Å and two steps have gained under 0.03 eV.", "check_against_measurements": {"summary": "This method failed its comparison with measurements on such contacts. Against published barriers of 12 compound contacts on Si and Ge, half of them sputtered nitrides and most with one reading, it was 0.30 eV off (root mean square). The difference between two contacts was 0.36 eV off, which is worse than the 0.26 eV of predicting none, and had the right sign in only 7 of 18 pairs that differ by 0.2 eV or more. Three of the nitrides, including the worst miss, had an amorphous layer at the interface, which the calculation lacks, but it fails without them too. SiGe and interface energies are unchecked. So these values are this method's, and aren't known to be a real contact's.", "properties": {}}, "notes": ["every interface is clean and at 0 K; the search lets the outer 3 to 4 Å of each crystal mix, which for a reactive metal can take up most or all of the contact, as that may be only 11 Å thick", "the search is short and can miss the lowest arrangement, and the barriers have no image lowering or band bending", "the k-mesh is shifted to leave out the zone's centre, so states at a band's very edge aren't sampled; a negative barrier means that the Fermi level lies in the band, and its size is rough", "VASP supplied the band edges' small steps from the k-mesh to the true extrema, and the spin–orbit shift", "SiGe is an ordered crystal, which stands for the alloy with equal parts"], "caution": "Some of these results are doubtful; see the notes after them.", "electron_barrier_eV": 0.72, "hole_barrier_eV": 0.32, "hse06_band_gap_eV": 1.03, "interface_energy_J_per_m2": 0.62, "interface_energy_with_no_reservoir_J_per_m2": 1.02, "values_are": "means over the cells", "cells_without_a_result": 0, "barrier_standard_error_eV": 0.1, "barrier_standard_error_is": "from the 0.14 eV by which such a contact's cells usually scatter", "chemical_potentials_against_the_elements_eV": {"Si": 0.01, "Ge": 0.01, "Ni": -0.24, "B": -0.33}, "cells": [{"contact_face": "(11-1)", "contact_strains_percent": [-0.8, -4.5], "area_angstrom2": 61.5, "formula": "B36Ge36Ni64Si39", "electron_barrier_eV": 0.78, "hole_barrier_eV": 0.26, "interface_energy_J_per_m2": 0.55, "k_mesh": [4, 4, 1], "largest_force_eV_per_angstrom": 0.091, "relaxation_settled": true, "thickest_mixed_layer_angstrom": 1.9, "contact_atoms": 100, "contact_atoms_over_3.6_angstrom_from_the_semiconductors": 52, "structure_from_the_learned_potential": {"lattice_angstrom": [[7.841, 0.0, 0.0], [0.0, 7.841, 0.0], [0.663, 3.525, 38.903]], "species": ["B", "B", "B", "B", "Ni", "Ni", "Ni", "Ni", "B", "B", "B", "B", "B", "Ni", "Ni", "Ni", "Ni", "Ni", "Ni", "B", "Ni", "Ni", "Ni", "Ni", "Ge", "Si", "Si", "Si", "Ni", "Ni", "Ni", "Ge", "Ge", "Ni", "Ge", "Si", "Si", "Si", "Si", "Ge", "Ge", "Ge", "Ge", "Si", "Si", "Si", "Si", "Ge", "Ge", "Ge", "Ge", "Si", "Si", "Si", "Si", "Ge", "Ge", "Ge", "Ge", "Si", "Si", "Si", "Si", "Ge", "Ge", "Ge", "Ge", "Si", "Si", "Si", "Si", "Ge", "Ge", "Ge", "Ge", "Si", "Si", "Si", "Si", "Ge", "Ge", "Ge", "Ge", "Si", "Si", "Si", "Si", "Ge", "Ge", "Ge", "Ge", "Si", "Si", "Si", "Si", "Ge", "Ge", "Ge", "Ge", "Ni", "Ni", "Ni", "Ni", "Si", "Si", "Si", "Si", "Ni", "Ni", "Ni", "Ni", "Ni", "Ni", "Ni", "Ni", "Ni", "Ni", "B", "B", "B", "B", "B", "B", "Ni", "Ni", "Ni", "Ni", "B", "B", "B", "B", "B", "B", "Ni", "Ni", "Ni", "Ni", "Ni", "Ni", "Ni", "Ni", "Ni", "Ni", "Ni", "Ni", "B", "B", "B", "B", "B", "B", "Ni", "Ni", "Ni", "Ni", "B", "B", "B", "B", "B", "B", "Ni", "Ni", "Ni", "Ni", "Ni", "Ni", "Ni", "Ni", "Ni", "Ni", "Ni", "Ni", "B", "B"], "cartesian_positions_angstrom": [[2.364, 4.696, -15.394], [6.227, 4.692, -15.342], [7.188, 3.148, -15.33], [3.296, 3.15, -15.248], [5.262, 0.379, -14.913], [1.345, 0.23, -14.921], [0.37, 4.712, -14.665], [4.291, 4.74, -14.524], [2.343, 1.877, -14.356], [7.192, 0.286, -14.335], [4.243, 6.695, -14.095], [3.27, 0.339, -14.091], [0.322, 6.642, -13.972], [0.273, 2.082, -13.911], [6.195, 6.186, -13.751], [2.342, 6.177, -13.661], [4.269, 2.234, -13.624], [2.258, 3.658, -13.446], [6.324, 3.633, -13.395], [6.143, 1.472, -13.347], [4.692, 0.074, -12.509], [2.214, 1.195, -12.429], [0.172, 5.456, -12.312], [7.506, 0.173, -12.305], [4.356, 4.084, -11.966], [0.456, 3.198, -12.003], [1.858, 6.984, -11.52], [6.059, 6.348, -11.464], [5.809, 2.161, -11.42], [2.219, 4.749, -11.249], [3.995, 6.32, -10.535], [3.857, 0.965, -10.476], [7.865, 1.329, -10.212], [0.065, 6.749, -10.129], [0.085, 4.467, -9.864], [2.203, 5.902, -9.138], [2.075, 1.856, -9.042], [5.774, 2.004, -9.092], [5.761, 6.038, -9.059], [2.011, 3.901, -7.691], [5.84, 3.988, -7.7], [5.863, 0.088, -7.61], [1.969, 7.786, -7.601], [3.93, 3.922, -6.235], [3.917, 0.0, -6.215], [-0.0, 3.919, -6.297], [-0.005, 0.003, -6.243], [3.921, 5.881, -4.852], [3.921, 1.96, -4.852], [0.0, 5.881, -4.852], [0.0, 1.96, -4.852], [5.881, 1.96, -3.465], [5.881, 5.881, -3.465], [1.96, 1.96, -3.465], [1.96, 5.881, -3.465], [5.881, 3.921, -2.079], [5.881, 0.0, -2.079], [1.96, 3.921, -2.079], [1.96, 0.0, -2.079], [0.0, 0.0, -0.693], [0.0, 3.921, -0.693], [3.921, 0.0, -0.693], [3.921, 3.921, -0.693], [0.0, 1.96, 0.693], [0.0, 5.881, 0.693], [3.921, 1.96, 0.693], [3.921, 5.881, 0.693], [1.96, 5.881, 2.079], [1.96, 1.96, 2.079], [5.881, 5.881, 2.079], [5.881, 1.96, 2.079], [1.96, 0.0, 3.465], [1.96, 3.921, 3.465], [5.881, 0.0, 3.465], [5.881, 3.921, 3.465], [3.921, 3.921, 4.852], [3.921, 0.0, 4.852], [7.841, 3.921, 4.852], [7.841, 0.0, 4.852], [3.922, 5.879, 6.26], [3.92, 1.96, 6.225], [7.842, 5.879, 6.263], [7.84, 1.96, 6.227], [1.96, 1.954, 7.606], [5.878, 1.954, 7.606], [1.963, 5.879, 7.67], [5.88, 5.879, 7.671], [1.962, 3.877, 9.032], [1.961, 0.032, 9.029], [5.882, 0.032, 9.029], [5.886, 3.876, 9.032], [0.004, 3.821, 10.433], [7.842, 0.051, 10.431], [3.92, 0.051, 10.431], [3.924, 3.822, 10.43], [7.826, 5.862, 11.683], [3.91, 5.862, 11.683], [0.021, 1.926, 12.008], [3.939, 1.929, 12.009], [1.935, 6.4, 13.02], [5.854, 6.388, 13.024], [5.909, 1.438, 13.491], [1.987, 1.414, 13.49], [1.989, 4.121, 13.527], [5.91, 4.102, 13.537], [3.887, 7.698, 13.86], [7.806, 7.7, 13.86], [7.809, 5.433, 14.115], [3.888, 5.433, 14.117], [0.063, 3.012, 14.251], [3.963, 3.01, 14.253], [5.812, 7.434, 15.336], [1.891, 7.43, 15.34], [5.813, 4.943, 15.665], [1.892, 4.939, 15.662], [3.875, 1.094, 15.709], [7.794, 1.096, 15.709], [7.8, 4.422, 15.874], [3.882, 4.422, 15.877], [4.873, 2.948, 16.154], [0.951, 2.948, 16.157], [1.907, 1.4, 16.198], [5.827, 1.4, 16.205], [7.766, 6.373, 16.527], [3.847, 6.374, 16.529], [6.828, 2.986, 16.844], [2.91, 2.983, 16.841], [4.887, 0.102, 17.204], [0.968, 0.1, 17.198], [1.876, 6.393, 17.327], [5.796, 6.395, 17.329], [2.879, 4.879, 17.503], [6.799, 4.882, 17.507], [4.844, 4.44, 17.878], [0.92, 4.43, 17.867], [2.893, 0.41, 17.878], [6.81, 0.405, 17.876], [4.865, 1.966, 18.028], [0.944, 1.96, 18.022], [2.923, 6.077, 19.13], [6.826, 6.075, 19.139], [4.897, 7.622, 19.291], [0.977, 7.611, 19.274], [2.93, 3.642, 19.283], [6.844, 3.641, 19.294], [4.916, 3.22, 19.63], [0.996, 3.212, 19.615], [5.938, 1.694, 19.769], [2.02, 1.689, 19.764], [2.928, 0.098, 19.933], [6.846, 0.098, 19.932], [4.851, 5.095, 20.346], [0.941, 5.084, 20.316], [3.962, 1.704, 20.496], [0.042, 1.698, 20.489], [5.878, 6.703, 20.915], [1.975, 6.687, 20.882], [2.872, 5.1, 21.076], [6.789, 5.105, 21.071], [3.888, 3.576, 21.209], [7.814, 3.573, 21.19], [5.876, 3.18, 21.58], [1.961, 3.137, 21.532], [3.926, 7.03, 21.56], [7.84, 6.997, 21.52], [5.914, 0.729, 21.707], [1.978, 0.706, 21.698], [3.973, 4.811, 22.824], [0.039, 4.817, 22.776], [5.932, 6.397, 22.966], [2.015, 6.359, 22.922], [3.942, 2.315, 22.946], [0.036, 2.339, 22.94], [5.913, 1.932, 23.317], [2.011, 1.885, 23.339]]}, "structure_relaxed_in_r2scan": {"lattice_angstrom": [[7.841, 0.0, 0.0], [0.0, 7.841, 0.0], [0.652, 3.546, 38.911]], "species": ["B", "B", "B", "B", "Ni", "Ni", "Ni", "Ni", "B", "B", "B", "B", "B", "Ni", "Ni", "Ni", "Ni", "Ni", "Ni", "B", "Ni", "Ni", "Ni", "Ni", "Ge", "Si", "Si", "Si", "Ni", "Ni", "Ni", "Ge", "Ge", "Ni", "Ge", "Si", "Si", "Si", "Si", "Ge", "Ge", "Ge", "Ge", "Si", "Si", "Si", "Si", "Ge", "Ge", "Ge", "Ge", "Si", "Si", "Si", "Si", "Ge", "Ge", "Ge", "Ge", "Si", "Si", "Si", "Si", "Ge", "Ge", "Ge", "Ge", "Si", "Si", "Si", "Si", "Ge", "Ge", "Ge", "Ge", "Si", "Si", "Si", "Si", "Ge", "Ge", "Ge", "Ge", "Si", "Si", "Si", "Si", "Ge", "Ge", "Ge", "Ge", "Si", "Si", "Si", "Si", "Ge", "Ge", "Ge", "Ge", "Ni", "Ni", "Ni", "Ni", "Si", "Si", "Si", "Si", "Ni", "Ni", "Ni", "Ni", "Ni", "Ni", "Ni", "Ni", "Ni", "Ni", "B", "B", "B", "B", "B", "B", "Ni", "Ni", "Ni", "Ni", "B", "B", "B", "B", "B", "B", "Ni", "Ni", "Ni", "Ni", "Ni", "Ni", "Ni", "Ni", "Ni", "Ni", "Ni", "Ni", "B", "B", "B", "B", "B", "B", "Ni", "Ni", "Ni", "Ni", "B", "B", "B", "B", "B", "B", "Ni", "Ni", "Ni", "Ni", "Ni", "Ni", "Ni", "Ni", "Ni", "Ni", "Ni", "Ni", "B", "B"], "cartesian_positions_angstrom": [[2.352, 4.678, -15.369], [6.224, 4.673, -15.319], [7.202, 3.148, -15.34], [3.313, 3.149, -15.265], [5.288, 0.367, -14.925], [1.349, 0.238, -14.931], [0.373, 4.703, -14.644], [4.298, 4.725, -14.518], [2.364, 1.866, -14.37], [7.22, 0.284, -14.339], [4.268, 6.676, -14.072], [3.31, 0.322, -14.128], [0.339, 6.645, -13.952], [0.274, 2.08, -13.897], [6.206, 6.17, -13.755], [2.355, 6.173, -13.626], [4.278, 2.232, -13.638], [2.261, 3.642, -13.46], [6.337, 3.62, -13.385], [6.162, 1.467, -13.35], [4.715, 0.07, -12.518], [2.232, 1.108, -12.479], [0.177, 5.446, -12.3], [7.493, 0.165, -12.294], [4.378, 4.084, -11.97], [0.464, 3.207, -11.983], [1.797, 6.961, -11.489], [6.06, 6.316, -11.46], [5.812, 2.119, -11.428], [2.239, 4.741, -11.275], [3.985, 6.329, -10.571], [3.821, 0.987, -10.515], [7.882, 1.387, -10.24], [0.018, 6.775, -10.086], [0.126, 4.496, -9.847], [2.208, 5.947, -9.153], [2.079, 1.856, -9.008], [5.754, 2.017, -9.099], [5.726, 6.041, -9.065], [2.008, 3.917, -7.702], [5.807, 3.993, -7.708], [5.873, 0.093, -7.628], [1.98, 7.792, -7.577], [3.919, 3.925, -6.232], [3.935, -0.002, -6.211], [-0.012, 3.921, -6.304], [-0.002, 0.001, -6.238], [3.921, 5.881, -4.852], [3.921, 1.96, -4.852], [0.0, 5.881, -4.852], [0.0, 1.96, -4.852], [5.881, 1.96, -3.465], [5.881, 5.881, -3.465], [1.96, 1.96, -3.465], [1.96, 5.881, -3.465], [5.881, 3.921, -2.079], [5.881, 0.0, -2.079], [1.96, 3.921, -2.079], [1.96, 0.0, -2.079], [0.0, 0.0, -0.693], [0.0, 3.921, -0.693], [3.921, 0.0, -0.693], [3.921, 3.921, -0.693], [0.0, 1.96, 0.693], [0.0, 5.881, 0.693], [3.921, 1.96, 0.693], [3.921, 5.881, 0.693], [1.96, 5.881, 2.079], [1.96, 1.96, 2.079], [5.881, 5.881, 2.079], [5.881, 1.96, 2.079], [1.96, 0.0, 3.465], [1.96, 3.921, 3.465], [5.881, 0.0, 3.465], [5.881, 3.921, 3.465], [3.921, 3.921, 4.852], [3.921, 0.0, 4.852], [7.841, 3.921, 4.852], [7.841, 0.0, 4.852], [3.918, 5.879, 6.265], [3.915, 1.959, 6.225], [7.839, 5.879, 6.265], [7.836, 1.959, 6.224], [1.953, 1.95, 7.601], [5.874, 1.95, 7.6], [1.957, 5.864, 7.674], [5.878, 5.864, 7.674], [1.952, 3.862, 9.041], [1.952, 0.03, 9.027], [5.872, 0.03, 9.026], [5.872, 3.862, 9.041], [-0.01, 3.803, 10.443], [7.831, 0.033, 10.428], [3.911, 0.034, 10.429], [3.911, 3.803, 10.444], [7.802, 5.843, 11.695], [3.886, 5.843, 11.695], [0.002, 1.903, 12.033], [3.919, 1.904, 12.035], [1.914, 6.369, 13.027], [5.834, 6.364, 13.032], [5.904, 1.433, 13.532], [1.98, 1.415, 13.529], [1.975, 4.107, 13.525], [5.895, 4.097, 13.537], [3.884, 7.678, 13.882], [7.805, 7.679, 13.883], [7.793, 5.424, 14.129], [3.873, 5.424, 14.132], [0.054, 3.014, 14.242], [3.958, 3.012, 14.244], [5.826, 7.435, 15.318], [1.905, 7.431, 15.32], [5.825, 4.955, 15.66], [1.906, 4.949, 15.655], [3.906, 1.106, 15.704], [7.826, 1.109, 15.704], [7.801, 4.424, 15.87], [3.882, 4.423, 15.873], [4.871, 2.946, 16.141], [0.95, 2.947, 16.14], [1.923, 1.402, 16.177], [5.841, 1.403, 16.185], [7.793, 6.383, 16.514], [3.873, 6.386, 16.514], [6.824, 2.986, 16.852], [2.905, 2.982, 16.854], [4.891, 0.111, 17.209], [0.975, 0.109, 17.201], [1.915, 6.412, 17.311], [5.834, 6.416, 17.317], [2.901, 4.886, 17.503], [6.821, 4.89, 17.507], [4.861, 4.428, 17.854], [0.936, 4.421, 17.846], [2.896, 0.42, 17.865], [6.812, 0.41, 17.86], [4.864, 1.968, 18.029], [0.94, 1.963, 18.019], [2.935, 6.098, 19.114], [6.843, 6.096, 19.127], [4.91, 7.641, 19.305], [0.988, 7.63, 19.283], [2.938, 3.671, 19.299], [6.852, 3.665, 19.308], [4.914, 3.219, 19.624], [0.998, 3.214, 19.609], [5.91, 1.688, 19.803], [1.993, 1.68, 19.789], [2.934, 0.102, 19.926], [6.855, 0.106, 19.919], [4.884, 5.097, 20.321], [0.967, 5.088, 20.298], [3.943, 1.709, 20.518], [0.028, 1.705, 20.507], [5.887, 6.707, 20.929], [1.982, 6.694, 20.893], [2.915, 5.126, 21.055], [6.83, 5.124, 21.049], [3.905, 3.59, 21.223], [7.836, 3.584, 21.201], [5.888, 3.169, 21.573], [1.974, 3.128, 21.529], [3.924, 7.022, 21.546], [7.846, 6.994, 21.509], [5.918, 0.724, 21.714], [1.982, 0.704, 21.713], [4.002, 4.833, 22.817], [0.049, 4.835, 22.776], [5.941, 6.418, 22.981], [2.022, 6.368, 22.945], [3.944, 2.354, 22.982], [0.045, 2.364, 22.958], [5.911, 1.936, 23.324], [2.014, 1.896, 23.35]]}}, {"contact_face": "(001)", "contact_strains_percent": [4.7, -4.0], "area_angstrom2": 92.2, "formula": "B73Ge54Ni109Si60", "electron_barrier_eV": 0.66, "hole_barrier_eV": 0.38, "interface_energy_J_per_m2": 0.69, "k_mesh": [4, 2, 1], "largest_force_eV_per_angstrom": 0.074, "relaxation_settled": true, "thickest_mixed_layer_angstrom": 1.2, "contact_atoms": 182, "contact_atoms_over_3.6_angstrom_from_the_semiconductors": 116, "structure_from_the_learned_potential": {"lattice_angstrom": [[7.841, 0.0, 0.0], [0.0, 11.762, 0.0], [-0.931, -4.976, 42.58]], "species": ["B", "B", "B", "B", "B", "B", "Ni", "Ni", "Ni", "Ni", "Ni", "Ni", "Ni", "Ni", "Ni", "Ni", "Ni", "Ni", "B", "B", "B", "B", "B", "B", "Ni", "Ni", "Ni", "Ni", "B", "B", "Ni", "Ni", "Si", "Si", "Ni", "Ni", "Ni", "Ni", "Ni", "Ni", "Si", "Si", "Si", "Si", "Ge", "Ge", "Ge", "Ge", "Ge", "Ge", "Si", "Si", "Si", "Si", "Si", "Si", "Ge", "Ge", "Ge", "Ge", "Ge", "Ge", "Si", "Si", "Si", "Si", "Si", "Si", "Ge", "Ge", "Ge", "Ge", "Ge", "Ge", "Si", "Si", "Si", "Si", "Si", "Si", "Ge", "Ge", "Ge", "Ge", "Ge", "Ge", "Si", "Si", "Si", "Si", "Si", "Si", "Ge", "Ge", "Ge", "Ge", "Ge", "Ge", "Si", "Si", "Si", "Si", "Si", "Si", "Ge", "Ge", "Ge", "Ge", "Ge", "Ge", "Si", "Si", "Si", "Si", "Si", "Si", "Ge", "Ge", "Ge", "Ge", "Ge", "Ge", "Si", "Si", "Si", "Si", "Si", "Si", "Ge", "Ge", "Ge", "Ge", "Ge", "Ge", "Si", "Si", "Si", "Si", "Si", "Si", "Ge", "Ge", "Ge", "Ge", "Ge", "Ge", "Ni", "Si", "Si", "Si", "Si", "Si", "Si", "Ni", "Ni", "Ni", "Ni", "Ni", "Ni", "Ni", "B", "B", "Ni", "B", "B", "Ni", "Ni", "B", "Ni", "Ni", "B", "B", "B", "B", "B", "B", "Ni", "Ni", "Ni", "Ni", "Ni", "Ni", "Ni", "Ni", "Ni", "Ni", "Ni", "Ni", "B", "B", "B", "B", "B", "B", "Ni", "Ni", "Ni", "Ni", "Ni", "Ni", "B", "B", "B", "B", "B", "B", "Ni", "Ni", "Ni", "Ni", "Ni", "Ni", "B", "B", "B", "B", "B", "B", "Ni", "Ni", "Ni", "Ni", "Ni", "Ni", "Ni", "Ni", "Ni", "Ni", "Ni", "Ni", "B", "B", "B", "B", "B", "B", "Ni", "Ni", "Ni", "Ni", "Ni", "Ni", "B", "B", "B", "B", "B", "B", "Ni", "Ni", "Ni", "Ni", "Ni", "Ni", "B", "B", "B", "B", "B", "B", "Ni", "Ni", "Ni", "Ni", "Ni", "Ni", "Ni", "Ni", "Ni", "Ni", "Ni", "Ni", "B", "B", "B", "B", "B", "B", "Ni", "Ni", "Ni", "Ni", "Ni", "Ni", "B", "B", "B", "B", "B", "B", "Ni", "Ni", "Ni", "Ni", "Ni", "Ni"], "cartesian_positions_angstrom": [[6.436, 3.363, -15.138], [2.515, 3.364, -15.137], [1.164, 11.17, -15.12], [5.085, 11.17, -15.12], [-0.034, 7.256, -15.063], [3.887, 7.256, -15.063], [0.501, 2.873, -14.844], [4.421, 2.872, -14.845], [3.085, 10.676, -14.828], [7.006, 10.676, -14.828], [5.782, 6.777, -14.727], [1.862, 6.777, -14.726], [6.16, 1.232, -14.661], [2.239, 1.232, -14.661], [7.608, 5.198, -14.53], [3.688, 5.198, -14.53], [1.046, 9.079, -14.494], [4.966, 9.079, -14.493], [0.245, 0.833, -14.272], [4.166, 0.833, -14.272], [3.012, 8.596, -14.175], [6.933, 8.596, -14.175], [5.602, 4.74, -14.165], [1.681, 4.74, -14.164], [6.493, 3.246, -13.133], [2.573, 3.246, -13.132], [1.052, 11.153, -13.092], [4.972, 11.153, -13.092], [2.138, 7.771, -12.85], [6.059, 7.771, -12.85], [0.18, 7.292, -12.797], [4.1, 7.292, -12.797], [6.784, 0.486, -12.527], [2.863, 0.486, -12.526], [0.719, 1.801, -12.475], [4.64, 1.801, -12.475], [6.158, 5.703, -12.446], [2.237, 5.703, -12.446], [3.021, 9.775, -12.446], [6.941, 9.775, -12.446], [0.538, 4.118, -12.356], [4.459, 4.118, -12.355], [4.977, 9.126, -11.737], [1.056, 9.126, -11.737], [4.05, 5.981, -10.739], [0.129, 5.981, -10.739], [0.07, 1.359, -10.276], [3.99, 1.359, -10.276], [7.63, 10.543, -10.139], [3.709, 10.543, -10.138], [2.047, 5.89, -9.27], [5.968, 5.89, -9.27], [5.721, 9.851, -8.91], [1.801, 9.851, -8.909], [5.948, 1.85, -8.975], [2.027, 1.85, -8.975], [5.9, 3.946, -7.763], [1.979, 3.946, -7.763], [5.887, 7.775, -7.71], [1.966, 7.775, -7.71], [5.852, 11.761, -7.466], [1.932, 11.762, -7.466], [3.897, 0.002, -6.157], [3.935, 3.934, -6.313], [3.925, 7.826, -6.283], [-0.023, 0.002, -6.157], [0.014, 3.934, -6.313], [0.005, 7.826, -6.283], [3.921, 1.96, -4.852], [3.921, 5.881, -4.852], [3.921, 9.802, -4.852], [0.0, 1.96, -4.852], [0.0, 5.881, -4.852], [0.0, 9.802, -4.852], [5.881, 9.802, -3.465], [5.881, 1.96, -3.465], [5.881, 5.881, -3.465], [1.96, 9.802, -3.465], [1.96, 1.96, -3.465], [1.96, 5.881, -3.465], [5.881, 0.0, -2.079], [5.881, 3.921, -2.079], [5.881, 7.841, -2.079], [1.96, 0.0, -2.079], [1.96, 3.921, -2.079], [1.96, 7.841, -2.079], [0.0, 7.841, -0.693], [0.0, 0.0, -0.693], [0.0, 3.921, -0.693], [3.921, 7.841, -0.693], [3.921, 0.0, -0.693], [3.921, 3.921, -0.693], [0.0, 9.802, 0.693], [0.0, 1.96, 0.693], [0.0, 5.881, 0.693], [3.921, 9.802, 0.693], [3.921, 1.96, 0.693], [3.921, 5.881, 0.693], [1.96, 5.881, 2.079], [1.96, 9.802, 2.079], [1.96, 1.96, 2.079], [5.881, 5.881, 2.079], [5.881, 9.802, 2.079], [5.881, 1.96, 2.079], [1.96, 7.841, 3.465], [1.96, 0.0, 3.465], [1.96, 3.921, 3.465], [5.881, 7.841, 3.465], [5.881, 0.0, 3.465], [5.881, 3.921, 3.465], [3.921, 3.921, 4.852], [3.921, 7.841, 4.852], [3.921, 0.0, 4.852], [7.841, 3.921, 4.852], [7.841, 7.841, 4.852], [7.841, 0.0, 4.852], [3.914, 5.872, 6.244], [3.933, 9.798, 6.246], [3.892, 1.968, 6.236], [7.856, 5.87, 6.242], [7.845, 9.803, 6.245], [7.846, 1.967, 6.253], [5.854, 2.007, 7.597], [5.887, 5.837, 7.608], [5.891, 9.79, 7.648], [1.968, 9.797, 7.637], [1.964, 5.883, 7.662], [1.958, 1.956, 7.68], [5.81, 0.066, 8.948], [5.971, 7.766, 8.983], [2.052, 7.856, 9.05], [1.931, 11.729, 9.072], [1.957, 3.926, 9.088], [5.833, 3.917, 9.066], [7.726, 0.039, 10.366], [4.059, 7.822, 10.4], [0.099, 7.756, 10.431], [3.909, 0.01, 10.453], [7.798, 3.828, 10.458], [3.902, 3.938, 10.535], [7.115, 9.782, 11.464], [4.582, 9.783, 11.652], [3.515, 1.95, 11.878], [7.408, 1.903, 11.901], [4.181, 5.948, 11.906], [0.201, 5.73, 11.899], [0.374, 7.964, 12.822], [2.265, 6.17, 13.349], [1.478, 2.196, 13.391], [5.355, 2.201, 13.433], [6.25, 6.228, 13.464], [7.705, 10.135, 13.726], [4.096, 9.683, 14.029], [1.333, 4.288, 14.365], [0.132, 0.492, 14.421], [4.02, 0.361, 14.43], [5.246, 4.286, 14.42], [2.506, 8.132, 14.436], [6.398, 8.272, 14.514], [4.354, 6.579, 14.784], [7.215, 4.811, 14.82], [3.296, 4.813, 14.836], [1.919, 10.515, 14.867], [0.658, 8.649, 14.869], [2.105, 0.865, 14.879], [3.241, 2.722, 14.872], [7.147, 2.753, 14.871], [5.978, 0.926, 14.921], [0.487, 6.584, 14.927], [5.89, 10.653, 14.996], [3.646, 8.013, 16.084], [2.32, 4.054, 16.164], [1.063, 0.134, 16.187], [6.234, 4.055, 16.181], [7.494, 7.96, 16.226], [4.952, 0.185, 16.232], [6.375, 6.127, 16.365], [2.5, 6.13, 16.412], [1.231, 2.22, 16.422], [7.754, 10.029, 16.444], [3.828, 10.07, 16.454], [5.156, 2.24, 16.474], [0.392, 4.573, 16.714], [6.976, 0.662, 16.766], [4.318, 4.584, 16.755], [3.046, 0.673, 16.777], [1.704, 8.478, 16.769], [5.61, 8.487, 16.841], [4.499, 6.651, 16.947], [1.911, 10.52, 17.025], [3.221, 2.707, 17.025], [7.159, 2.7, 17.022], [0.568, 6.593, 17.038], [5.821, 10.532, 17.053], [4.99, 0.176, 18.25], [6.287, 4.084, 18.214], [7.597, 7.99, 18.252], [1.073, 0.162, 18.224], [2.353, 4.094, 18.209], [3.644, 8.006, 18.192], [4.962, 9.724, 18.479], [6.277, 1.903, 18.482], [7.579, 5.794, 18.485], [1.051, 9.72, 18.474], [2.356, 1.898, 18.481], [3.642, 5.829, 18.437], [3.006, 10.428, 18.773], [4.306, 2.592, 18.781], [5.597, 6.489, 18.729], [6.934, 10.426, 18.769], [0.396, 2.583, 18.767], [1.696, 6.501, 18.759], [5.296, 1.266, 19.937], [6.598, 5.18, 19.913], [7.907, 9.099, 19.928], [1.375, 1.254, 19.925], [2.684, 5.172, 19.912], [3.981, 9.085, 19.908], [3.286, 0.774, 20.226], [4.594, 4.698, 20.23], [5.892, 8.602, 20.194], [7.206, 0.772, 20.216], [0.671, 4.696, 20.222], [1.974, 8.61, 20.206], [5.097, 10.928, 20.518], [6.403, 3.088, 20.505], [7.711, 7.01, 20.531], [1.177, 10.933, 20.514], [2.48, 3.091, 20.5], [3.784, 7.004, 20.485], [3.084, 10.456, 20.816], [4.388, 2.619, 20.83], [5.693, 6.529, 20.8], [7.004, 10.459, 20.816], [0.47, 2.614, 20.822], [1.779, 6.525, 20.811], [5.387, 1.286, 21.972], [6.69, 5.202, 21.963], [0.15, 9.127, 21.955], [1.468, 1.286, 21.967], [2.775, 5.203, 21.963], [4.071, 9.116, 21.943], [3.424, 1.987, 22.287], [4.73, 5.897, 22.274], [6.028, 9.836, 22.267], [7.347, 1.987, 22.285], [0.809, 5.896, 22.277], [2.113, 9.831, 22.268], [3.408, 11.544, 22.524], [4.721, 3.702, 22.532], [6.01, 7.621, 22.501], [7.328, 11.549, 22.522], [0.799, 3.702, 22.527], [2.089, 7.622, 22.504], [6.482, 1.186, 23.715], [7.781, 5.095, 23.715], [1.238, 9.03, 23.685], [2.561, 1.185, 23.714], [3.862, 5.096, 23.717], [5.159, 9.03, 23.68], [5.368, 11.088, 24.012], [6.687, 3.24, 24.021], [7.972, 7.152, 23.988], [1.446, 11.087, 24.013], [2.765, 3.24, 24.02], [4.052, 7.152, 23.987], [4.569, 1.672, 24.288], [5.863, 5.591, 24.285], [7.162, 9.515, 24.251], [0.649, 1.672, 24.284], [1.942, 5.591, 24.282], [3.242, 9.515, 24.245], [3.453, 11.569, 24.584], [4.774, 3.72, 24.591], [6.043, 7.652, 24.552], [7.374, 11.57, 24.583], [0.854, 3.72, 24.589], [2.123, 7.651, 24.553], [6.538, 1.222, 25.774], [7.829, 5.101, 25.773], [1.28, 9.081, 25.721], [2.616, 1.221, 25.774], [3.908, 5.101, 25.774], [5.198, 9.081, 25.719], [6.508, 10.776, 26.008], [7.827, 2.906, 26.021], [1.238, 6.844, 25.994], [2.588, 10.776, 26.009], [3.906, 2.905, 26.022], [5.159, 6.845, 25.994], [4.55, 11.503, 26.339], [5.858, 3.585, 26.349], [7.12, 7.532, 26.282], [0.629, 11.502, 26.339], [1.937, 3.585, 26.348], [3.2, 7.531, 26.282]]}, "structure_relaxed_in_r2scan": {"lattice_angstrom": [[7.841, 0.0, 0.0], [0.0, 11.762, 0.0], [-0.925, -4.961, 42.622]], "species": ["B", "B", "B", "B", "B", "B", "Ni", "Ni", "Ni", "Ni", "Ni", "Ni", "Ni", "Ni", "Ni", "Ni", "Ni", "Ni", "B", "B", "B", "B", "B", "B", "Ni", "Ni", "Ni", "Ni", "B", "B", "Ni", "Ni", "Si", "Si", "Ni", "Ni", "Ni", "Ni", "Ni", "Ni", "Si", "Si", "Si", "Si", "Ge", "Ge", "Ge", "Ge", "Ge", "Ge", "Si", "Si", "Si", "Si", "Si", "Si", "Ge", "Ge", "Ge", "Ge", "Ge", "Ge", "Si", "Si", "Si", "Si", "Si", "Si", "Ge", "Ge", "Ge", "Ge", "Ge", "Ge", "Si", "Si", "Si", "Si", "Si", "Si", "Ge", "Ge", "Ge", "Ge", "Ge", "Ge", "Si", "Si", "Si", "Si", "Si", "Si", "Ge", "Ge", "Ge", "Ge", "Ge", "Ge", "Si", "Si", "Si", "Si", "Si", "Si", "Ge", "Ge", "Ge", "Ge", "Ge", "Ge", "Si", "Si", "Si", "Si", "Si", "Si", "Ge", "Ge", "Ge", "Ge", "Ge", "Ge", "Si", "Si", "Si", "Si", "Si", "Si", "Ge", "Ge", "Ge", "Ge", "Ge", "Ge", "Si", "Si", "Si", "Si", "Si", "Si", "Ge", "Ge", "Ge", "Ge", "Ge", "Ge", "Ni", "Si", "Si", "Si", "Si", "Si", "Si", "Ni", "Ni", "Ni", "Ni", "Ni", "Ni", "Ni", "B", "B", "Ni", "B", "B", "Ni", "Ni", "B", "Ni", "Ni", "B", "B", "B", "B", "B", "B", "Ni", "Ni", "Ni", "Ni", "Ni", "Ni", "Ni", "Ni", "Ni", "Ni", "Ni", "Ni", "B", "B", "B", "B", "B", "B", "Ni", "Ni", "Ni", "Ni", "Ni", "Ni", "B", "B", "B", "B", "B", "B", "Ni", "Ni", "Ni", "Ni", "Ni", "Ni", "B", "B", "B", "B", "B", "B", "Ni", "Ni", "Ni", "Ni", "Ni", "Ni", "Ni", "Ni", "Ni", "Ni", "Ni", "Ni", "B", "B", "B", "B", "B", "B", "Ni", "Ni", "Ni", "Ni", "Ni", "Ni", "B", "B", "B", "B", "B", "B", "Ni", "Ni", "Ni", "Ni", "Ni", "Ni", "B", "B", "B", "B", "B", "B", "Ni", "Ni", "Ni", "Ni", "Ni", "Ni", "Ni", "Ni", "Ni", "Ni", "Ni", "Ni", "B", "B", "B", "B", "B", "B", "Ni", "Ni", "Ni", "Ni", "Ni", "Ni", "B", "B", "B", "B", "B", "B", "Ni", "Ni", "Ni", "Ni", "Ni", "Ni"], "cartesian_positions_angstrom": [[6.415, 3.357, -15.17], [2.494, 3.358, -15.169], [1.145, 11.174, -15.158], [5.066, 11.174, -15.157], [-0.058, 7.253, -15.108], [3.863, 7.252, -15.108], [0.485, 2.888, -14.837], [4.406, 2.889, -14.837], [3.068, 10.697, -14.856], [6.988, 10.697, -14.855], [5.762, 6.79, -14.746], [1.842, 6.79, -14.746], [6.143, 1.245, -14.705], [2.222, 1.245, -14.704], [7.563, 5.183, -14.579], [3.642, 5.183, -14.576], [1.006, 9.074, -14.531], [4.926, 9.074, -14.53], [0.235, 0.847, -14.298], [4.156, 0.847, -14.298], [2.981, 8.59, -14.208], [6.902, 8.591, -14.208], [5.565, 4.756, -14.195], [1.644, 4.757, -14.196], [6.472, 3.232, -13.168], [2.551, 3.233, -13.168], [1.054, 11.148, -13.142], [4.974, 11.148, -13.141], [2.123, 7.743, -12.87], [6.043, 7.743, -12.87], [0.157, 7.28, -12.81], [4.077, 7.279, -12.81], [6.791, 0.46, -12.587], [2.87, 0.461, -12.586], [0.709, 1.8, -12.482], [4.63, 1.8, -12.482], [6.15, 5.667, -12.495], [2.228, 5.668, -12.494], [2.999, 9.768, -12.497], [6.92, 9.768, -12.496], [0.507, 4.117, -12.364], [4.428, 4.117, -12.364], [4.952, 9.127, -11.806], [1.032, 9.127, -11.805], [4.028, 5.95, -10.734], [0.107, 5.951, -10.735], [0.1, 1.298, -10.275], [4.021, 1.298, -10.275], [7.716, 10.496, -10.113], [3.795, 10.496, -10.113], [2.028, 5.906, -9.249], [5.949, 5.907, -9.249], [5.8, 9.869, -8.846], [1.879, 9.869, -8.846], [5.975, 1.858, -8.985], [2.054, 1.857, -8.985], [5.902, 3.951, -7.76], [1.982, 3.951, -7.76], [5.883, 7.777, -7.684], [1.963, 7.777, -7.684], [5.891, 11.793, -7.454], [1.971, 11.793, -7.454], [3.931, 0.006, -6.144], [3.936, 3.931, -6.311], [3.922, 7.829, -6.27], [0.01, 0.006, -6.144], [0.016, 3.931, -6.311], [0.002, 7.828, -6.27], [3.921, 1.96, -4.852], [3.921, 5.881, -4.852], [3.921, 9.802, -4.852], [0.0, 1.96, -4.852], [0.0, 5.881, -4.852], [0.0, 9.802, -4.852], [5.881, 9.802, -3.465], [5.881, 1.96, -3.465], [5.881, 5.881, -3.465], [1.96, 9.802, -3.465], [1.96, 1.96, -3.465], [1.96, 5.881, -3.465], [5.881, 0.0, -2.079], [5.881, 3.921, -2.079], [5.881, 7.841, -2.079], [1.96, 0.0, -2.079], [1.96, 3.921, -2.079], [1.96, 7.841, -2.079], [0.0, 7.841, -0.693], [0.0, 0.0, -0.693], [0.0, 3.921, -0.693], [3.921, 7.841, -0.693], [3.921, 0.0, -0.693], [3.921, 3.921, -0.693], [0.0, 9.802, 0.693], [0.0, 1.96, 0.693], [0.0, 5.881, 0.693], [3.921, 9.802, 0.693], [3.921, 1.96, 0.693], [3.921, 5.881, 0.693], [1.96, 5.881, 2.079], [1.96, 9.802, 2.079], [1.96, 1.96, 2.079], [5.881, 5.881, 2.079], [5.881, 9.802, 2.079], [5.881, 1.96, 2.079], [1.96, 7.841, 3.465], [1.96, 0.0, 3.465], [1.96, 3.921, 3.465], [5.881, 7.841, 3.465], [5.881, 0.0, 3.465], [5.881, 3.921, 3.465], [3.921, 3.921, 4.852], [3.921, 7.841, 4.852], [3.921, 0.0, 4.852], [7.841, 3.921, 4.852], [7.841, 7.841, 4.852], [7.841, 0.0, 4.852], [3.908, 5.872, 6.242], [3.93, 9.799, 6.242], [3.897, 1.969, 6.235], [7.857, 5.872, 6.241], [7.844, 9.801, 6.244], [7.854, 1.968, 6.254], [5.862, 2.003, 7.593], [5.884, 5.84, 7.598], [5.887, 9.792, 7.637], [1.969, 9.798, 7.632], [1.962, 5.887, 7.664], [1.968, 1.958, 7.678], [5.809, 0.059, 8.948], [5.952, 7.772, 8.972], [2.044, 7.86, 9.05], [1.935, 11.732, 9.058], [1.966, 3.932, 9.079], [5.845, 3.921, 9.049], [7.738, 0.044, 10.348], [4.05, 7.814, 10.404], [0.077, 7.768, 10.4], [3.907, -0.006, 10.439], [7.809, 3.824, 10.436], [3.916, 3.92, 10.51], [7.117, 9.789, 11.451], [4.588, 9.776, 11.651], [3.533, 1.934, 11.85], [7.428, 1.9, 11.892], [4.168, 5.918, 11.898], [0.182, 5.747, 11.851], [0.387, 7.918, 12.819], [2.252, 6.133, 13.35], [1.536, 2.172, 13.362], [5.401, 2.173, 13.394], [6.257, 6.21, 13.455], [7.705, 10.122, 13.715], [4.127, 9.644, 14.038], [1.33, 4.258, 14.359], [0.131, 0.489, 14.392], [4.011, 0.342, 14.442], [5.242, 4.276, 14.404], [2.512, 8.123, 14.426], [6.392, 8.254, 14.508], [4.352, 6.583, 14.764], [7.217, 4.806, 14.808], [3.279, 4.812, 14.849], [1.932, 10.515, 14.886], [0.669, 8.659, 14.877], [2.088, 0.879, 14.89], [3.254, 2.729, 14.907], [7.147, 2.758, 14.897], [5.959, 0.939, 14.919], [0.482, 6.592, 14.923], [5.911, 10.656, 15.004], [3.645, 8.034, 16.075], [2.308, 4.051, 16.166], [1.066, 0.135, 16.172], [6.226, 4.056, 16.171], [7.503, 7.974, 16.215], [4.96, 0.192, 16.223], [6.363, 6.138, 16.338], [2.501, 6.14, 16.398], [1.238, 2.224, 16.463], [7.773, 10.035, 16.46], [3.845, 10.088, 16.473], [5.166, 2.249, 16.51], [0.384, 4.586, 16.702], [6.986, 0.671, 16.739], [4.32, 4.598, 16.746], [3.052, 0.682, 16.768], [1.715, 8.476, 16.782], [5.623, 8.51, 16.843], [4.498, 6.677, 16.92], [1.916, 10.541, 17.025], [3.234, 2.72, 17.028], [7.169, 2.709, 17.024], [0.575, 6.606, 17.022], [5.838, 10.561, 17.046], [4.973, 0.19, 18.251], [6.278, 4.097, 18.208], [7.596, 8.002, 18.244], [1.056, 0.186, 18.226], [2.345, 4.113, 18.204], [3.655, 8.03, 18.189], [4.942, 9.765, 18.477], [6.259, 1.919, 18.469], [7.565, 5.814, 18.469], [1.035, 9.748, 18.472], [2.338, 1.919, 18.464], [3.622, 5.859, 18.41], [2.992, 10.441, 18.772], [4.292, 2.599, 18.791], [5.586, 6.483, 18.714], [6.927, 10.434, 18.765], [0.38, 2.598, 18.777], [1.686, 6.508, 18.755], [5.307, 1.253, 19.935], [6.609, 5.165, 19.907], [7.912, 9.087, 19.926], [1.386, 1.242, 19.924], [2.695, 5.16, 19.907], [3.982, 9.077, 19.909], [3.305, 0.781, 20.268], [4.612, 4.703, 20.248], [5.903, 8.601, 20.196], [7.222, 0.78, 20.253], [0.691, 4.708, 20.24], [1.988, 8.613, 20.226], [5.092, 10.904, 20.497], [6.403, 3.073, 20.493], [7.708, 6.995, 20.513], [1.172, 10.912, 20.495], [2.476, 3.075, 20.486], [3.784, 6.991, 20.466], [3.089, 10.463, 20.82], [4.395, 2.623, 20.833], [5.701, 6.532, 20.785], [7.008, 10.462, 20.816], [0.478, 2.619, 20.826], [1.789, 6.53, 20.805], [5.401, 1.254, 21.966], [6.701, 5.178, 21.955], [0.158, 9.097, 21.946], [1.482, 1.258, 21.962], [2.787, 5.178, 21.956], [4.079, 9.086, 21.934], [3.449, 1.949, 22.288], [4.749, 5.863, 22.271], [6.046, 9.804, 22.261], [7.369, 1.951, 22.285], [0.826, 5.863, 22.273], [2.129, 9.799, 22.264], [3.419, 11.512, 22.543], [4.735, 3.678, 22.54], [6.012, 7.593, 22.504], [7.341, 11.518, 22.539], [0.813, 3.678, 22.537], [2.094, 7.592, 22.514], [6.478, 1.18, 23.717], [7.774, 5.086, 23.712], [1.233, 9.026, 23.683], [2.557, 1.178, 23.718], [3.855, 5.086, 23.713], [5.153, 9.028, 23.676], [5.379, 11.092, 24.048], [6.69, 3.243, 24.047], [7.97, 7.148, 24.01], [1.456, 11.09, 24.05], [2.769, 3.242, 24.048], [4.053, 7.148, 24.011], [4.556, 1.669, 24.267], [5.854, 5.59, 24.268], [7.152, 9.508, 24.233], [0.636, 1.67, 24.264], [1.934, 5.592, 24.266], [3.232, 9.509, 24.23], [3.464, 11.571, 24.594], [4.777, 3.726, 24.599], [6.046, 7.662, 24.553], [7.384, 11.572, 24.593], [0.857, 3.726, 24.597], [2.126, 7.661, 24.559], [6.522, 1.24, 25.777], [7.812, 5.13, 25.776], [1.26, 9.107, 25.721], [2.599, 1.238, 25.778], [3.89, 5.132, 25.777], [5.179, 9.108, 25.718], [6.483, 10.81, 26.015], [7.79, 2.944, 26.012], [1.215, 6.88, 25.986], [2.562, 10.81, 26.016], [3.869, 2.943, 26.012], [5.136, 6.881, 25.985], [4.533, 11.526, 26.355], [5.835, 3.626, 26.356], [7.105, 7.567, 26.294], [0.612, 11.526, 26.356], [1.915, 3.624, 26.356], [3.187, 7.568, 26.295]]}}], "notes_on_the_results": {"notes": ["in 1 of its 2 cells the two crystals have mixed, so the interface isn't abrupt: the barrier there is that of the mixed layer found, and not of the contact's own crystal and face, and the interface energy includes the heat of that reaction, as far as this thin cell and short search let it go", "the search could add or remove atoms at the chemical potentials given, as if from a reservoir, and the interface energy includes what that gained; had the two crystals been their only source, with pure elements left over, the same cells would give 1.02 J/m², or less if those elements reacted in turn"]}, "run_times": ["structure search with the learned potential PET-MAD, 4 runs (175 to 297 atoms): 1,162 to 2,174 s each on 16 vCPUs (AMD EPYC, Intel Xeon).", "r²SCAN relaxation in our DFT code (175 atoms): 312 s on 16 vCPUs (AMD EPYC).", "r²SCAN single point in our DFT code (175 atoms): 2,665 s on 16 vCPUs (AMD EPYC).", "r²SCAN relaxation in our DFT code (296 atoms): 353 s on 60 vCPUs (AMD EPYC).", "r²SCAN single point in our DFT code (296 atoms): 254 s on 60 vCPUs (AMD EPYC)."]}